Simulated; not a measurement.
{"formula": "C18H28CoF6O6", "space_group": "P-1", "property": "orbital make-up of the electronic states", "method": {"name": "r²SCAN+rVV10, with Löwdin's projections of the states", "program": "our DFT code", "known_error": "In our tests on 61 crystals, our DFT code and VASP agreed within 0.05 eV on a centre and 1 point on a share nine times in ten, but another choice of orbitals often changes a share by 10 to 60% of itself, and typically moves a centre by 0.1 eV, or by 0.3 for an early metal's d and 0.7 for a metal's p."}, "notes": ["Our DFT code projects the states on free atoms' orbitals, made orthogonal by Löwdin's method, and our own script averages over energy, so counts and shares are approximate.", "A shell's centre is the mean energy of the middle 80% of its filled states, over all its element's atoms, and its marks are the means around their 10% and 90% points. Its count includes its share of the bonds, so a formally empty shell has one too.", "Energies are from the valence-band top, and states are counted down to −12 eV. A shell may have gaps between its marks, so its centre is a mean and needn't be a level. Weight in a distant band can pull a mark far out, and the centre too.", "The shares of the highest filled and the lowest empty state are means over any states that are degenerate with them. Those within 0.3 eV can differ, since a flatter band nearby can outweigh that state.", "The rest of the states lies in shells that aren't named, such as most elements' outer s, or in no orbital, as between the atoms. Most metals' empty p shells aren't projected on, so their neighbours' counts and shares take in part of that weight.", "The remaining notes are on the crystal's structure and ground state.", "Without a U, the gap in r²SCAN+rVV10 of a compound with moments on an open d shell can be several times too narrow.", "r²SCAN+rVV10 can choose the wrong magnetic order, or give one to a crystal that really has none."], "caution": "Some of these results are doubtful; see the notes after them.", "structure": {"cell": {"a": 5.316, "b": 8.56, "c": 11.805, "alpha": 78.79, "beta": 81.74, "gamma": 88.29}, "sites": [["Co", "1a", 0, 0, 0], ["H", "2i", 0.0578, 0.4356, 0.6697], ["H", "2i", 0.0341, 0.3104, 0.5685], ["H", "2i", 0.0881, 0.6443, 0.0465], ["H", "2i", 0.142, 0.9896, 0.6309], ["H", "2i", 0.2696, 0.4598, 0.5374], ["H", "2i", 0.2732, 0.6422, 0.9086], ["H", "2i", 0.3446, 0.9047, 0.39], ["H", "2i", 0.3649, 0.7225, 0.4887], ["H", "2i", 0.341, 0.7275, 0.23], ["H", "2i", 0.4036, 0.4057, 0.79], ["H", "2i", 0.3758, 0.557, 0.3392], ["H", "2i", 0.421, 0.6089, 0.0379], ["H", "2i", 0.4109, 0.1283, 0.5202], ["H", "2i", 0.4834, 0.8683, 0.9492], ["C", "2i", 0.0832, 0.1023, 0.2102], ["C", "2i", 0.0909, 0.0037, 0.7201], ["C", "2i", 0.1662, 0.3723, 0.607], ["C", "2i", 0.1859, 0.2319, 0.2639], ["C", "2i", 0.2023, 0.1315, 0.7567], ["C", "2i", 0.2719, 0.6741, 0.9939], ["C", "2i", 0.3575, 0.2569, 0.6655], ["C", "2i", 0.4766, 0.8164, 0.4281], ["C", "2i", 0.4787, 0.6503, 0.2745], ["O", "2i", 0.1715, 0.1513, 0.8605], ["O", "2i", 0.1783, 0.1103, 0.1037], ["O", "2i", 0.3073, 0.8414, 0.9828], ["F", "2i", 0.0751, 0.235, 0.3732], ["F", "2i", 0.1523, 0.3767, 0.1989], ["F", "2i", 0.4377, 0.2138, 0.2674]], "relaxed_in": "r²SCAN+rVV10", "starting_structure": "a measured one from the Crystallography Open Database"}, "values": {"filled_shells": {"Co 3d": {"electrons_per_atom": 7.2, "centre_eV": -1.95, "lower_mark_eV": -5.4, "upper_mark_eV": -0.2}, "H 1s": {"electrons_per_atom": 0.6, "centre_eV": -5.71, "lower_mark_eV": -8.6, "upper_mark_eV": -3.6}, "C 2p": {"electrons_per_atom": 2.6, "centre_eV": -5.93, "lower_mark_eV": -9.5, "upper_mark_eV": -3.0}, "O 2p": {"electrons_per_atom": 4.6, "centre_eV": -5.28, "lower_mark_eV": -8.8, "upper_mark_eV": -2.0}, "F 2p": {"electrons_per_atom": 5.0, "centre_eV": -7.46, "lower_mark_eV": -10.9, "upper_mark_eV": -5.8}}, "shares_within_0.3_eV_of_the_valence_band_top_percent": {"Co 3d": 89, "O 2p": 8, "C 2p": 1, "the rest": 1}, "shares_within_0.3_eV_of_the_conduction_band_bottom_percent": {"C 2p": 48, "Co 3d": 23, "O 2p": 22, "F 2p": 2, "H 1s": 1, "the rest": 4}, "shares_of_the_highest_filled_state_percent": {"Co 3d": 89, "O 2p": 9, "C 2p": 1, "the rest": 1}, "shares_of_the_lowest_empty_state_percent": {"Co 3d": 91, "O 2p": 4, "C 2p": 3, "the rest": 1}, "other_spins_edge_below_the_valence_band_top_eV": 0.38, "other_spins_edge_above_the_conduction_band_bottom_eV": 0.17, "top_and_bottom_have_opposite_spins": false}, "ground_state": {"method": "r²SCAN+rVV10", "program": "our DFT code", "energy_above_hull_meV_per_atom": 201, "magnetic_order": "ferromagnetic", "kind_of_order_is_decided_in_this_method": false}, "notes_on_the_results": {"notes": ["What a shell has below the lowest energy that is counted, as in the 2s bands of N, O and F, is left out, so its count can be short. That limit may run through a band here, so the marks and centres of F 2p may depend on it.", "The remaining notes are on the crystal's structure and ground state.", "Its volume ends 5% smaller than in the measured structure from which it began. The calculation leaves out thermal and zero-point expansion.", "The magnetic order is undecided, since the lowest states are too close to rank with confidence."]}, "run_times": {"this_property": ["Our DFT code, r²SCAN+rVV10 single point with density of states (59 atoms, 45 k-points, 385-point k-mesh for the density of states, spin-polarised): 4.2 min on 16 vCPUs (AMD EPYC)."]}}